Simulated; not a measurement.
{"formula": "BaCu3Pd4O12", "space_group": "Im-3", "property": "magnetic ordering temperature, exchange couplings and magnons", "method": {"name": "r²SCAN linear response, with a classical Monte Carlo", "program": "The DFT code and UppASD 6.0.2", "known_error": "Our tests had too few crystals with such spins to give its error, but a weak ferromagnet's temperature can be over ten times too high."}, "notes": ["These values belong to the calculated collinear order, which may well not be the real one, and another order would have others.", "The spins are turned slightly, with all the electrons free to relax, and the energy is mapped on E = −Σ J e·e over pairs of unit vectors, so a positive J favours parallel spins.", "The response is on a k-mesh of 512 points, with 212 empty bands and a smearing of 0.1 eV.", "The response leaves out the U with which the crystal was relaxed.", "The model leaves out anisotropy, which can hold a collinear order against a small gain.", "The Curie–Weiss temperature is much rougher than an ordering temperature, and can have the wrong sign where couplings compete.", "A coupling's neighbours are the number of such pairs that an atom of its first site has, on average.", "The remaining notes are on the crystal's structure and ground state.", "r²SCAN+U can choose the wrong magnetic order, or give one to a crystal that really has none."], "caution": "Some of these results are doubtful; see the notes after them.", "structure": {"cell": {"a": 7.545}, "sites": [["Ba", "2a", 0, 0, 0], ["Cu", "6b", 0, 0.5, 0.5], ["Pd", "8c", 0.25, 0.25, 0.25], ["O", "24g", 0, 0.1796, 0.3176]], "relaxed_in": "r²SCAN+U (U = 3 eV on Cu)", "starting_structure": "a calculated one from the Alexandria database"}, "values": {"curie_temperature_K": null, "mean_field_temperature_K": null, "curie_weiss_temperature_K": -217, "model_keeps_the_order": false, "magnon_bandwidth_meV": null, "mean_spins_with_what_they_induce_μB": {"Cu": 0.7}, "chief_couplings": [{"pair": "Cu–Cu", "distance_Å": 3.77, "neighbours": 4, "J_meV": 1.3}, {"pair": "Cu–Cu", "distance_Å": 5.34, "neighbours": 8, "J_meV": 0.5}, {"pair": "Cu–Cu", "distance_Å": 6.53, "neighbours": 8, "J_meV": -1.7}, {"pair": "Cu–Cu", "distance_Å": 7.54, "neighbours": 2, "J_meV": -26.2}, {"pair": "Cu–Cu", "distance_Å": 7.54, "neighbours": 4, "J_meV": -0.1}]}, "ground_state": {"method": "r²SCAN+U", "program": "dft", "energy_above_hull_meV_per_atom": 52, "magnetic_order": "ferromagnetic", "kind_of_order_is_decided_in_this_method": false}, "notes_on_the_results": {"notes": ["An oxide or a halide without a gap is often a false metal, whose couplings can be far from the real crystal's.", "In this calculation it is a metal.", "All of one atom's couplings add up to: Cu −56.0 meV. The model fades them out between 7 and 14 Å, and each sum is of the faded ones, though the chief couplings are given whole.", "Cooled in UppASD, the model ends in a spiral or canted state, 54 meV per spin below this order. In that state the Cu–Cu pairs at 6.53 Å that are parallel in this order have a mean cosine of 0.00, and the Cu–Cu pairs at 7.54 Å that are parallel in this order have a mean cosine of −0.83.", "In a classical Monte Carlo (UppASD) the cooled state orders at 21 K, against 201 K in mean field. Since that state isn't the collinear order that was calculated, neither of its temperatures is given as a value. Couplings from small turns may not hold so far from the calculated order, so they suggest only that turning some spins would lower it. Many other orders have almost the same energy, and the order in which the simulated sample began may only be frozen in, so the Monte Carlo's figure is an upper bound.", "The remaining notes are on the crystal's structure and ground state.", "The magnetic order is undecided, since the lowest states are too close to rank with confidence.", "The crystal comes out as a metal with its U, which suits insulators: a U favours moments, and an order of charges or orbitals that would open a gap can be missed."]}, "run_times": {"this_property": ["r²SCAN single point (20 atoms, 4×4×4 k-mesh, spin-polarised, light settings): 27 s on 4 vCPUs (Intel Xeon).", "r²SCAN single point with exchange couplings (20 atoms, 8×8×8 k-mesh, spin-polarised): 26 min on 16 vCPUs (Intel Xeon).", "UppASD, classical Heisenberg Monte Carlo temperature scan with the model's ground state (3 spins and 231 couplings per cell, supercells of some thousands of spins): 40 s on 16 vCPUs (AMD EPYC).", "Together these used 7.1 vCPU-hours."]}}